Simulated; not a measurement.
{"fragment": "SiHCl2", "formula": "SiHCl2", "covered_by": "CH2CHCH2*, 2 in the cell, or 1.7 a nm²", "face": "NiSi(111)", "about": "Part of a network of reactions for the thermal atomic layer deposition of NiSi on itself. The slab was cut from the crystal at rev-vdW-DF2's lattice (a = 5.156, b = 3.364, c = 5.600 Å), and is 8.2 Å thick, with its lowest 57% of atoms held and Ni and Si outermost. In rev-vdW-DF2 it had the lowest surface energy, by only 1 to 3%, of 39 endings of 9 low-index faces that aren't polar, each in its smallest cell, at chemical potentials midway between those of the film's equilibria with its two neighbouring solids. In rev-vdW-DF2's tests of this slab with Cl, CO and an adatom, a finer k-mesh than the energies' moved an energy of adsorption by up to 0.01 eV (0.8%), a wider cell (where the site was the same) by 0.009 eV (0.7%), and more held layers by 0.03 eV (2.3%), where the percentages are of those energies' mean size.", "method": "Plane-wave PAW DFT in our DFT code. rev-vdW-DF2 made the structures and vibrations, from starts that learned potentials proposed, and r²SCAN+rVV10, optB88-vdW and RPBE are single points on those structures. optB88-vdW is close kin to rev-vdW-DF2, so their agreement shows little. RPBE has no dispersion, so it binds large fragments too weakly, to the slab and to each other. A star marks what is adsorbed. Energies are electronic, with no zero-point energy unless they say so. PET-MAD ran with D3 dispersion. The slab is Ni42Si48, with its lowest 51 atoms held, in a cell of 1.16 nm² by 25 Å, with a dipole correction. Its k-mesh is 2×2 shifted for structures and 3×3 shifted for energies, which are extrapolated from a Gaussian smearing of 0.2 eV. Each energy had a search for lower electronic states. rev-vdW-DF2's also tested for a magnet, and the other methods have spin only where it found one. In a bond or a structure the slab's atoms are marked (s) and the layer's (l), and z is from the slab's highest atom under the layer alone. Atoms count as bonded within 1.22 times the sum of their covalent radii plus 0.1 Å, and hollows of different stacking aren't told apart. Wavenumbers are with the slab held still, so by the reduced mass the stretch of a bond to one of its atoms is too low, by up to about half where that atom is much the lighter. The layer is held still too, so the stretch of a heavy atom's bond to one of its light atoms can be several times too low. The layer's copies are spectators, and whatever the equation names is added to them. Every structure has that same count, which stay whole on the slab but are arranged anew, and its energy is taken against the layer alone, as its own search arranged it, which needn't be the lowest way. What is added can squeeze the spectators into the rest of a small cell, which can cost more than on a wide face at this coverage. Only a metal atom that is added, bare or in a complex, may bond to spectators, and not if one of its ligands is their like. Any other bond to one counts as another species, and so as another step. Whether such a layer would form, or last at a process's temperature, isn't tested here.", "the_layer_alone_in_rev-vdW-DF2": {"copies_by_their_bonds": {"C to 1 Si (×3)": 2}}, "known_errors": ["Against 9 binding energies of H, O and small molecules on Ru, Rh and Ir, derived from measurements, the mean absolute error was 0.33 eV (29% of the mean size) in rev-vdW-DF2, 0.49 (43%) in r²SCAN+rVV10, 0.33 (29%) in optB88-vdW and 0.29 (25%) in RPBE. In rev-vdW-DF2, all of them were too strong. RPBE's error is mostly that of NH₃ and two alkanes, which it binds too weakly or not at all. In rev-vdW-DF2, 7 differences between them of over 0.2 eV (0.61 on average) were 25% off, and 100% had the right sign. So rev-vdW-DF2 missed our pass mark (0.2 eV and 25%, with differences under 50% off and 85% right in sign). Trends between faces are barely tested. No measured case had a halogen, a precursor or a large ligand, or was on Mo or a compound.", "That check is of clean faces. Among spectators only two values were checked, water's binding among O on Ru and CO's barrier to burning among O on Rh (with 0.44 of a layer, against the measured 0.5), and the mean absolute error was 0.18 eV (20% of the mean size) in rev-vdW-DF2, 0.33 (37%) in r²SCAN+rVV10, 0.18 (21%) in optB88-vdW and 0.27 (30%) in RPBE. These are too few for a pass.", "A lower arrangement may exist. A fragment that is no step's reactant has seldom had such a start.", "Of 161 random states and tops on covered faces, a search twice as long from another seed found one lower by over 0.1 eV for 29 (18%), by 1.12 eV at most, and only a higher one for 25. It found one for 1 of the 2 that had none.", "In 14 random cases with no spin in the narrower cells, VASP's r²SCAN+rVV10 gave the saddles' heights over their two ends within 0.008 eV of this program's on average (1.0% of their mean size), and 0.04 eV at worst."], "search": "The learned potential PET-MAD relaxed 62 starts, and then 32 changes to the lowest. Some were set aside, as a spectator broke up (1 start); it broke up (1 start). Another learned potential relaxed the lowest again. DFT relaxed 5 of the proposed structures.", "reaction": "2 HCl(g) + SiH4(g) → SiHCl2* + 2.5 H2(g)", "its_energy_eV": {"covered": {"rev-vdW-DF2": -2.71, "r²SCAN+rVV10": -2.86, "optB88-vdW": -2.85, "RPBE": -1.85, "range": "1.01 eV, 39% of their mean size (0.15 eV without RPBE)", "signs": "agree"}, "clean": {"rev-vdW-DF2": -2.65, "r²SCAN+rVV10": -2.81, "optB88-vdW": -2.76, "RPBE": -1.89}}, "rise_from_the_clean_face_eV": {"rev-vdW-DF2": -0.06, "r²SCAN+rVV10": -0.05, "optB88-vdW": -0.09, "RPBE": 0.05, "range": "0.14 eV, of values near zero (0.04 eV without RPBE)", "signs": "differ, but only by RPBE's"}, "in_rev-vdW-DF2": {"bonded": "Si to 1 Si", "bonded_on_the_clean_face": "Si to 1 Si", "bonds_to_the_slab_Å": {"Si2–Si(s)": [2.36]}, "own_bonds_Å": {"Cl1–Si2": 2.09, "Si2–H3": 1.49, "Si2–Cl4": 2.09}, "bader_charge_e": -0.27, "bader_charges_e": {"Cl1": -0.75, "Si2": 1.86, "H3": -0.63, "Cl4": -0.75}, "work_function_eV": {"the_layer_alone": 4.2, "with_it": 4.61}, "wavenumbers_cm-1": "25 35 52 95 101 185 283 471 503 704 739 2146", "to_the_nearest_spectators_Å": ["Cl1–H(l) 2.84", "Cl4–H(l) 3.10"], "structure_Å": "Cl1 0.00 0.00 2.95; Si2 1.69 -1.03 2.29; H3 1.52 -2.42 2.81; Cl4 3.34 -0.27 3.32; Si(s) 2.12 -0.83 -0.02; H(l) 0.67 2.51 1.82; H(l) 6.01 -0.67 1.78"}, "run_times": ["a search for a fragment's layers with the learned potential PET-MAD (154 atoms): 4,420 s on 16 vCPUs (AMD EPYC).", "anneals by molecular dynamics, and relaxations with a learned potential, and not DFT (106 atoms): 54 s on one shared H100.", "relaxations with a learned potential, and not DFT, 2 runs (106 to 110 atoms): 1 s each on one shared H100.", "rev-vdW-DF2 relaxation of a slab in our DFT code, 7 runs (106 to 110 atoms): 80 to 305 s each on 16 vCPUs (AMD EPYC, Intel Xeon).", "rev-vdW-DF2 single point on a slab in our DFT code, with a search for lower electronic states, 4 runs (106 to 110 atoms): 37 to 431 s each on 16 vCPUs (AMD EPYC, Intel Xeon).", "a search for a fragment's poses with the learned potential PET-MAD (94 atoms): 469 s on 16 vCPUs (AMD EPYC).", "a search for a fragment's poses among spectators with the learned potential PET-MAD (110 atoms): 330 s on 16 vCPUs (AMD EPYC).", "r²SCAN+rVV10 single point on a slab in our DFT code, with a search for lower electronic states, 2 runs (106 to 110 atoms): 218 to 352 s each on 16 vCPUs (Intel Xeon).", "optB88-vdW single point on a slab in our DFT code, with a search for lower electronic states, 2 runs (106 to 110 atoms): 78 to 144 s each on 16 vCPUs (AMD EPYC, Intel Xeon).", "RPBE single point on a slab in our DFT code, with a search for lower electronic states, 2 runs (106 to 110 atoms): 63 to 109 s each on 16 vCPUs (AMD EPYC, Intel Xeon).", "rev-vdW-DF2 force constants of an adsorbate by finite differences in our DFT code (110 atoms): 291 s on 16 vCPUs (AMD EPYC)."]}